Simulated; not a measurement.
{"formula": "K2B6H6", "space_group": "Fm-3m", "property": "Seebeck coefficient against doping and temperature", "of": {"carriers": "holes"}, "method": {"name": "Boltzmann equation at a constant relaxation time, on HSE06's bands with spin–orbit coupling, as our own script fitted them to its levels and r²SCAN's", "program": "The DFT code and BoltzTraP2 26.3.1", "known_error": "In our only tests with gaps over 1 eV in r²SCAN, on three oxides and TiCoSb, whose gaps reach 2.2 eV, it fell short of all 14 measured coefficients, typically by a third."}, "notes": ["BoltzTraP2 interpolated the bands from 95 k-points that symmetry leaves distinct, and misses further points near the edges by about 2 meV.", "Each mass is that of one parabolic band with as many holes and the same conductivity or Seebeck coefficient.", "While one sign of carrier conducts, the coefficient depends on how the relaxation time changes with energy, and not on its length. The second set of values has scattering in proportion to the density of states, which in doped crystals missed measurements by more, nearly always falling short, and sometimes had the wrong sign.", "Doping only moves the Fermi level in the static crystal's bands, which is crude at 10²¹ per cm³. Phonon drag and polarons are left out, and whether the crystal can be so doped or so heated isn't calculated.", "The remaining notes are on the crystal's structure and ground state.", "The gap in r²SCAN is typically 20 to 30% too narrow, by our tests."], "caution": "Some of these results are doubtful; see the notes after them.", "structure": {"cell": {"a": 8.782}, "sites": [["K", "8c", 0.25, 0.25, 0.25], ["B", "24e", 0.1387, 0, 0], ["H", "24e", 0.2755, 0, 0]], "relaxed_in": "r²SCAN", "starting_structure": "a measured one from the Crystallography Open Database"}, "values": {"net_doping_per_cm3": [1e+18, 1e+19, 1e+20, 1e+21], "seebeck_coefficient_microvolt_per_K": {"300 K": [811, 612, 414, 216], "600 K": [860, 662, 463, 264], "900 K": [884, 685, 486, 287]}, "seebeck_coefficient_with_scattering_by_density_of_states_microvolt_per_K": {"300 K": [792, 594, 396, 198], "600 K": [854, 656, 458, 260], "900 K": [895, 696, 498, 301]}, "conductivity_over_relaxation_time_1e18_per_ohm_m_s": {"300 K": [0.0053, 0.053, 0.53, 5.1], "600 K": [0.0038, 0.038, 0.38, 3.7], "900 K": [0.0029, 0.029, 0.29, 2.9]}, "fermi_level_below_the_valence_band_top_eV": {"300 K": [-0.2, -0.14, -0.08, -0.01], "600 K": [-0.43, -0.32, -0.2, -0.07], "900 K": [-0.69, -0.51, -0.33, -0.15]}, "conductivity_mass_in_electron_masses": {"300 K": [5.3, 5.3, 5.3, 5.6], "600 K": [7.4, 7.4, 7.4, 7.7], "900 K": [9.6, 9.6, 9.6, 9.9]}, "seebeck_mass_in_electron_masses": {"300 K": [12, 12, 12, 11], "600 K": [8.6, 8.6, 8.5, 8.2], "900 K": [6.8, 6.8, 6.8, 6.6]}, "highest_power_factor_over_relaxation_time_1e10_W_per_m_K2_s": {"300 K": 24, "600 K": 26, "900 K": 24}, "doping_at_that_power_factor_per_cm3": {"300 K": 1e+21, "600 K": 1e+21, "900 K": 1e+21}, "seebeck_coefficient_at_that_power_factor_microvolt_per_K": {"300 K": 216, "600 K": 264, "900 K": 287}, "gap_of_these_bands_eV": 6.02}, "ground_state": {"method": "r²SCAN", "program": "dft", "energy_above_hull_meV_per_atom": 33, "magnetic_order": "none"}, "notes_on_the_results": {"notes": ["The holes are so heavy that they may hop rather than move in bands, which the calculation assumes.", "The bands are r²SCAN's, corrected by a fit to HSE06's own levels at 52 k-points. Near the edges the fit misses a point that is left out of it by about 1 meV, on average.", "The bands have a gap of 6.02 eV, against a gap of 5.32 eV in r²SCAN with spin–orbit coupling.", "Within 0.3 eV of their top, the valence bands have maxima at X (one valley), at X (3 valleys), at L (4 valleys, 0.12 eV lower), at Γ (one valley, 0.23 eV lower) and further off at other points. Valleys with a barrier of under 15 meV between them count as one.", "The highest power factor is sought among the dopings of 10¹⁷ to 10²¹ per cm³ that give the coefficient the carriers' own sign, and leave the Fermi level within 0.5 eV of the gap. At 300, 600 and 900 K it is still rising at one of those limits."]}, "run_times": {"this_property": ["r²SCAN+SOC single point with band energies, 3 runs (14 atoms, 4×4×4 k-mesh): from 7 s (bands at 16 k-points) to 9 s (bands at 29 k-points) on 16 vCPUs (Intel Xeon), summing to 24 s.", "r²SCAN+SOC single point with band energies, 2 runs (14 atoms, 4×4×4 k-mesh): 9 s (bands at 7 k-points) and 12 s (bands at 4 k-points) on 4 vCPUs (Intel Xeon).", "Gaussian-process model of a hybrid's correction to the bands, 3 runs: 1 s each on 4 vCPUs (AMD EPYC), summing to 3 s.", "HSE06+SOC single point with band energies, 2 runs (14 atoms, 3×3×3 k-mesh, light settings): 46 s (bands at 20 k-points) and 58 s (bands at 28 k-points) on 16 vCPUs (Intel Xeon).", "BoltzTraP2, band interpolation and Boltzmann transport (14 atoms, 7 bands, 95 irreducible k-points): 7 s on 4 vCPUs (AMD EPYC).", "BoltzTraP2, band interpolation and search for valleys (14 atoms, 7 bands, 95 irreducible k-points): 4 s on 4 vCPUs (AMD EPYC).", "Together these used 36 vCPU-minutes."]}}